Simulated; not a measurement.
{"formula": "Zr5As2Te4", "space_group": "R-3m", "property": "optical response and colour of a metal", "method": {"name": "r²SCAN+rVV10", "program": "dft", "known_error": "In our tests on 21 metals, its reflectance near 633 nm missed the measured one by 4 percentage points in the median, but by 19 to 28 in copper, TiN and AuAl₂, and in an earlier test by 38 in VN."}, "notes": ["The spectrum is that of independent particles, without local fields or spin–orbit coupling. The free electrons' damping isn't calculated, but taken as 0.1 eV. The transitions between bands are smeared by 0.1 eV, and their lifetimes, which would smooth peaks and dips, are left out.", "A reflectance is a flat surface's at normal incidence, and the colour is that of its mirror reflection in daylight. They and ε are means over polarisations. The film is free-standing and has that mean ε, and the sunlight is AM1.5G. The sphere is far smaller than the wavelength, and a value for a range is a mean over photon energy.", "Local fields would change ε most for light polarised perpendicular to its layers.", "The lowest plasmon is taken as the first energy at which ε₁ rises through zero with an ε₂ under 2, or under 5 if that zero is sharp. The strongest peak of energy loss can lie far higher. Over 8 eV ε₁ often grazes zero, so the plasmon can be many eV wide, and another zero could have counted. Its energy hasn't been tested against measurement."], "structure": {"cell": {"a": 3.878, "c": 61.804}, "sites": [["Zr", "3a", 0, 0, 0], ["Zr", "6c", 0, 0, 0.0626], ["Zr", "6c", 0, 0, 0.4437], ["As", "6c", 0, 0, 0.2473], ["Te", "6c", 0, 0, 0.1403], ["Te", "6c", 0, 0, 0.3637]], "relaxed_in": "r²SCAN+rVV10", "starting_structure": "a calculated one, made by putting other elements into a structure from the Materials Project or the Crystallography Open Database and relaxing it with the learned potential PET-OMat"}, "values": {"unscreened_plasma_energy_of_free_electrons_eV": 2.0, "least_unscreened_plasma_energy_over_polarisations_eV": 1.05, "polarisation_of_plasmon_and_onset": "across c", "lowest_plasmon_eV": 17.92, "interband_onset_eV": null, "reflectance_percent": {"450 nm": 45, "550 nm": 46, "633 nm": 51, "650 nm": 51}, "permittivity_at_633_nm": {"ε1": 1.2, "ε2": 18}, "interband_ε2": {"0.5 eV": 38, "0.75 eV": 34, "1 eV": 28, "1.25 eV": 28, "1.5 eV": 26, "2 eV": 18, "3 eV": 10, "5 eV": 8.9}, "colour_CIELAB": {"L*": 75, "a*": 1, "b*": 3, "C*": 3}, "sunlight_absorbed_by_an_opaque_piece_percent": 48, "daylight_through_a_10_nm_film_percent": 29, "width_of_hyperbolic_range_eV": 0.0, "absorption_of_a_small_sphere_in_water_um2_per_um3": {"400 to 700 nm": 18, "700 to 1350 nm": 5.1}, "mean_interband_ε2_from_800_to_2500_nm": 30}, "ground_state": {"method": "r²SCAN+rVV10", "program": "dft", "energy_above_hull_meV_per_atom": 12, "magnetic_order": "none"}, "notes_on_the_results": {"notes": ["The free electrons' plasma energy is 2.00 eV (2.3 across c and 1.1 along c). The plasmon is given for light polarised across c, where the crystal conducts best. That polarisation's ε₁ first rises through zero at 0.61 eV, but with an ε₂ of 36 that is too damped to count as a plasmon. The lowest zero that is sharp, or has little loss, is the plasmon at 17.92 eV.", "For light polarised across c, the ε₂ of the transitions between bands is already over 1 at 0.3 eV, the lowest energy that is looked at, so no onset is given. A clear window, in which it stays under 1 just above the plasmon, is looked for only where the plasmon lies under 5 eV.", "At 633 nm, by axis, ε is −0.23 + 15i across c and 4.0 + 25i along c. Depending on the polarisation, it reflects 49% across c and 55% along c, a contrast of 6 points.", "The absorption of a small sphere of it in water has no strong, clear peak between 0.5 and 5 eV, but rises to 44 μm² per μm³ by 5 eV. The sphere's plasmon needs ε₁ near −3.5 and a small ε₂.", "From 2.06 eV to 2.81 eV, ε₁ is negative for one polarisation and positive for another, and that is the widest of several such stretches. But to count as hyperbolic it has to be larger in size than ε₂ in both, and no such range is 0.05 eV wide. Within that stretch it comes nearest at 2.41 eV, where ε is 2.0 + 14i across c and −2.2 + 16i along c."]}, "run_times": {"this_property": ["r²SCAN+rVV10 single point with independent-particle optics (11 atoms, 242 k-points, 121-point k-mesh for the optics, 180 bands, k·p interpolation between the k-points): 92 s on 4 vCPUs (AMD EPYC)."]}}